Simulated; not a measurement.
{"formula": "MgSiO3", "space_group": "P2_1/c", "property": "point defect", "of": {"defect": "interstitial Mg"}, "method": {"name": "r²SCAN supercell at one k-point, searched from several starting structures in PBEsol, corrected for its size, and set against HSE06's band edges, with the energies of the states that are stable or nearly so from a larger supercell of 160 atoms", "program": "VASP 6.6.1, with our DFT code for the band edges and the permittivity, and pydefect 0.10.1 for the correction", "known_error": "This sort of defect wasn't checked systematically, but donors' levels deeper than 0.1 eV were 0.4 eV from measured ones on average, and anion vacancies' 0.6 eV; formation energies were 0.5 eV off for Schottky and Frenkel pairs, nearly all in halides, and a like calculation of neutral oxygen vacancies was 0.8 eV off; those tests had no larger supercell."}, "notes": ["Charges from +2 to 0 were calculated, in a supercell of 80 atoms whose images lie 9.6 Å apart. There, at one mean-value k-point, away from Γ, VASP relaxed 44 defect structures with PBEsol, and then, with r²SCAN, the best at each charge that the defect held. A relaxation stops, often at its first step in the second functional, once it is predicted to gain under 4 meV more in the first or 8 meV in the second, and that gain is counted. One that runs out of steps may have up to 50 meV left. The size correction (after Kumagai and Oba) uses a static permittivity of 6.0 to 7.5 by axis.", "Only its likeliest places were calculated, so a lower one may have been missed. Only the nearest neighbours are listed, so longer bonds may be left out. HSE06 often makes so wide a gap too narrow, by a few tenths of an eV or, in the widest, by over 2 eV, so levels may lie further from one edge or both than is given, and one just inside the true gap may be missed. The edges' error also passes into the formation energies of charged states, and of those with a shallow or localised carrier.", "The remaining notes are on the crystal's structure and ground state.", "The gap in r²SCAN is typically 20 to 30% too narrow, by our tests."], "caution": "Some of these results are doubtful; see the notes after them.", "values": {"host_band_gap_eV": 6.72, "stable_charges": [2, 0], "further_charges_may_be_stable": true, "transition_levels": [{"charges": "+2/0", "above_valence_band_eV": 5.21, "below_conduction_band_eV": 1.51}], "formation_energy_with_fermi_level_at_valence_band_top_eV": {"+2": -5.36, "+1": 0.31, "0": 5.07}, "formation_energy_with_fermi_level_in_mid_gap_eV": 1.36, "growth_for_these_energies": {"favours_the_defect": "most", "chemical_potentials_from_elements_at_0_K_eV": {"Mg": -1.64}, "in_equilibrium_with": ["elemental Si", "solid Mg₂SiO₄ from the Materials Project"]}, "opposite_growth": {"chemical_potentials_from_elements_at_0_K_eV": {"Mg": -5.18}, "in_equilibrium_with": ["O₂ gas at 1000 K and 1 bar", "solid SiO₂ from the Materials Project"], "adds_to_formation_energy_eV": 3.54}, "capture_of_a_carrier": {"charge_before": 0, "captures": "hole", "zero_phonon_line_eV": 4.76, "relaxation_energy_eV": 2.72, "mean_phonon_energy_meV": null, "huang_rhys_factor": null, "classical_barrier_to_nonradiative_capture_eV": null, "emission_peak_if_radiative_eV": 2.05, "emission_width_at_300_K_eV": 1.06}}, "structure": {"cell": {"a": 9.375, "b": 8.81, "c": 5.166, "beta": 103.28}, "sites": [["Mg", "4e", 0.2441, 0.0127, 0.4573], ["Mg", "4e", 0.2489, 0.6536, 0.4652], ["Si", "4e", 0.0536, 0.1629, 0.825], ["Si", "4e", 0.4567, 0.159, 0.2527], ["O", "4e", 0.1057, 0.193, 0.1543], ["O", "4e", 0.1239, 0.6604, 0.7474], ["O", "4e", 0.1344, 0.0176, 0.7447], ["O", "4e", 0.3665, 0.6604, 0.1797], ["O", "4e", 0.3769, 0.5009, 0.6979], ["O", "4e", 0.3938, 0.2185, 0.5115]], "relaxed_in": "r²SCAN", "starting_structure": "a measured one from the Crystallography Open Database"}, "ground_state": {"method": "r²SCAN", "program": "our DFT code", "energy_above_hull_meV_per_atom": 0, "magnetic_order": "none"}, "notes_on_the_results": {"notes": ["Aligned by the mean electrostatic potential, HSE06's valence-band top lies 0.88 eV below r²SCAN's, and its conduction-band bottom 0.22 eV above r²SCAN's, whose gap is 5.63 eV with the supercell's settings. Unless it is said below, a deep level stays put while those edges move, so its depth changes by that edge's shift.", "With r²SCAN, VASP also relaxed the states that are stable or nearly so in a larger supercell, of 160 atoms whose images lie 12.3 Å apart, and corrected them likewise. That changed their energies by +0.04 eV at +2, +0.01 eV at +1 and −0.02 eV at 0. The results include those changes, while the structures, the relaxation that follows a capture and any other state's energy are the first cell's. Counting from the valence-band top, the first cell alone gave (+2/0) at 5.24 eV.", "The level (+2/0) takes more than one electron at once (negative U), and there the charge +1 lies 0.45 eV higher.", "At a charge of +2, it has 6 O at 2.03 to 2.12 Å. At a charge of 0, it has 5 O at 1.88 to 2.14 Å, and one Si atom has moved 1.1 Å away from it.", "From its element at 0 K, whatever else that would form, it costs 1.64 eV less.", "At a charge of 0 the defect can capture a hole from the valence-band top, which frees 4.76 eV. The atoms then rearrange, by 13.0 amu^½ Å in mass-weighted distance, and give 2.72 eV to phonons, so the emission peaks at 2.05 eV. Of that relaxation, 0.34 eV is the correction for the cell's size, mostly for the ions' polarisation beyond it. The motion and its forces are only those within the cell. An atom moves by 1.5 Å or more, so that distance is too long if a like site lies nearer. By the forces that set off that motion, the phonons' mean energy is 63 meV, and so the Huang–Rhys factor is 43. That makes the band 0.97 eV wide at half its height in the cold, and 1.06 eV at 300 K. The two states' parabolas cross 0.39 eV up, which is the classical barrier to capture without light. Any error in HSE06's gap passes into these energies. This capture is at the level (+1/0), 4.76 eV above the valence-band top and 1.96 eV below the conduction-band bottom. That isn't among the levels above, since the state at a charge of +1 misses being stable by 0.45 eV where it comes nearest. In that state, with one unpaired electron and 66% of the atoms' spin on one Si and two O, it has 6 O at 2.06 to 2.13 Å, and one Mg atom has moved 0.9 Å away from it. One pair of parabolas doesn't describe so long a move, so the phonons' energy, the Huang–Rhys factor and the barrier can't be trusted. The hole is taken from its band's edge, though by this method it first traps itself in this crystal, by 1.08 eV, which would lower the zero-phonon line by as much. In our tests in GaN, this method's emission peaks were 0.15 to 0.9 eV too low.", "No run was made at a negative charge, since the search stops where PBEsol shows no level of the defect's own for more electrons, so such a state isn't ruled out.", "O₂ is taken as no richer than at 1000 K and 1 bar, and all else is at 0 K. With the Fermi level less than 2.68 eV above the valence-band top its energy is below zero, so it would form until it had pushed the Fermi level back."]}, "run_times": {"this_property": ["Our DFT code, r²SCAN single point (40 atoms, 24 k-points): 24 s on 4 vCPUs (Intel Xeon 6975P-C).", "Our DFT code, HSE06 single point with band energies (40 atoms, 16 k-points, bands at 4 k-points): 3.5 min on 16 vCPUs (AMD EPYC).", "Our DFT code, r²SCAN single point with band energies (40 atoms, 54 k-points, bands at 4 k-points): 43 s on 4 vCPUs (AMD EPYC 7R13).", "Our DFT code, r²SCAN DFPT Γ-point phonons, permittivity and Born charges with their ground state (40 atoms, 24 k-points, further k-points of its own for the field's response): 2.1 min on 16 vCPUs (AMD EPYC).", "pydefect, finite-size charge corrections, 30 runs: 1 to 3 s each on 4 vCPUs, summing to 66 s.", "Its runs, timed or not, include those on the perfect crystal, and any on an element, but not those behind its hull of competing phases."]}}